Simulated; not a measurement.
{"formula": "La2Pt3GaAl4", "space_group": "P-4m2", "property": "relaxed structure and formation energy", "method": {"name": "r²SCAN", "program": "dft", "known_error": "On alloys and other crystals with few anions or none in our tests, it missed measured formation enthalpies by 0.05 eV per atom and volumes by 1.5% on average. Its competing phases and elements may have used any of our builds. Put on one zero, their energies agreed within 0.13 meV per atom in nine of ten, but about one magnetic run in fifty ended in another state."}, "notes": ["A learned potential took the relaxation's first steps, and DFT finished it. No distortion of lower symmetry was looked for, except any that an order of spins or orbitals brings, so the crystal may be unstable against one.", "The values with spin–orbit coupling rest on a further run, with no atom moved. All the others leave it out.", "The hull is built from a list of measured and predicted phases of these elements, in the same method. Most of those were relaxed by a learned potential and then loosely by DFT, which in a few left the potential's cell as it was.", "In our tests the cohesive energies of 22 transition metals missed by 0.4 eV per atom on average, and a compound carries its elements' errors in proportion.", "The states at the Fermi level are averaged over about 0.1 eV.", "A label such as Pt1 counts that element's sites, in the structure's order.", "The formation energy is relative to double hcp La, fcc Pt, α-Ga and fcc Al.", "Our list of phases has no other structure of this formula, so none was compared."], "values": {"formation_energy_eV_per_atom": -1.068, "energy_above_hull_meV_per_atom": 34, "cohesive_energy_eV_per_atom": 5.28, "band_gap_eV": 0.0, "states_at_fermi_level_per_eV_per_atom": 0.63, "unenhanced_sommerfeld_coefficient_mJ_per_K2_per_mol_of_atoms": 1.48, "density_g_per_cm3": 8.76, "volume_Å3_per_atom": 19.72, "magnetic_order": "none", "formation_energy_with_spin_orbit_eV_per_atom": -1.06, "band_gap_with_spin_orbit_eV": 0.0, "states_at_fermi_level_with_spin_orbit_per_eV_per_atom": 0.6, "dimensions_of_bonding": 3, "is_polar": false, "nearest_neighbours_Å": {"Pt–Al": 2.49, "Ga–Al": 2.58, "La–Al": 3.3}, "neighbours": {"La": "8 Al (4 at 3.30 and 4 at 3.41 Å), 6 Pt (4 at 3.34 and 2 at 3.38 Å) and 2 Ga at 3.38 Å", "Pt1": "4 Al at 2.58 Å, 4 Ga at 3.08 Å and 4 La at 3.38 Å [distorted cuboctahedron]", "Pt2": "5 Al (1 at 2.49 and 4 at 2.55 Å) and 4 La at 3.34 Å", "Ga": "4 Al at 2.58 Å, 4 Pt at 3.08 Å and 4 La at 3.38 Å [distorted cuboctahedron]", "Al1 and Al2": "4 Pt at 2.55 Å, 4 Al at 3.08 Å and 4 La at 3.41 Å", "Al3": "3 Pt (1 at 2.49 and 2 at 2.58 Å), 2 Ga at 2.58 Å and 4 La at 3.30 Å"}, "lowest_mixture_of_other_formulas": [{"formula": "LaPt3Al5", "space_group": "Pnma", "share_of_atoms": 0.45, "formation_energy_eV_per_atom": -1.117, "structure_is_by_analogy": true}, {"formula": "La3Pt4Al4", "space_group": "Immm", "share_of_atoms": 0.275, "formation_energy_eV_per_atom": -1.185, "structure_is_from": "Alexandria"}, {"formula": "LaGa2", "space_group": "P6/mmm", "share_of_atoms": 0.15, "formation_energy_eV_per_atom": -0.819, "structure_is_from": "the Materials Project"}, {"formula": "LaPt2Al2", "space_group": "I4/mmm", "share_of_atoms": 0.125, "formation_energy_eV_per_atom": -1.206, "structure_is_from": "Alexandria"}], "energy_above_that_mixture_meV_per_atom": 34}, "structure": {"cell": {"a": 4.35, "c": 10.423}, "sites": [["La", "2g", 0, 0.5, 0.2483], ["Pt", "1a", 0, 0, 0], ["Pt", "2g", 0, 0.5, 0.6268], ["Ga", "1b", 0.5, 0.5, 0], ["Al", "1c", 0.5, 0.5, 0.5], ["Al", "1d", 0, 0, 0.5], ["Al", "2g", 0, 0.5, 0.866]], "relaxed_in": "r²SCAN", "before_relaxation": {"source": "a calculated one from the Alexandria database", "space_group": "P-4m2", "cell": {"a": 4.363, "c": 10.482}, "sites": [["La", "2g", 0, 0.5, 0.2491], ["Pt", "1a", 0, 0, 0], ["Pt", "2g", 0, 0.5, 0.6272], ["Ga", "1b", 0.5, 0.5, 0], ["Al", "1c", 0.5, 0.5, 0.5], ["Al", "1d", 0, 0, 0.5], ["Al", "2g", 0, 0.5, 0.8652]]}}, "notes_on_the_results": {"notes": ["No lower state came from starting with parallel or opposed spins."]}, "run_times": {"relaxation_and_ground_state": ["The learned potential PET-MAD, first guess at the structure, which DFT may not use (10 atoms): 17 s on 4 vCPUs (Intel Xeon).", "r²SCAN single point, 8 runs (10 atoms): from 8 s (196 k-points, light settings) to 28 s (192 k-points, spin-polarised, light settings) on 4 vCPUs (AMD EPYC), summing to 2.3 min.", "r²SCAN single point, 4 runs (20 atoms, spin-polarised, light settings): from 12 s to 20 s (both of those: 96 k-points) on 16 vCPUs (AMD EPYC), summing to 61 s.", "r²SCAN relaxation, 2 runs (10 atoms, 5 steps): 6 s (196 k-points) and 15 s (432 k-points) on 16 vCPUs (AMD EPYC).", "r²SCAN single point with band energies (10 atoms, 256 k-points, bands at 115 k-points): 14 s on 16 vCPUs (AMD EPYC).", "r²SCAN single point with density of states (10 atoms, 147 k-points, 1,176-point k-mesh for the density of states): 11 s on 16 vCPUs (AMD EPYC).", "r²SCAN+SOC single point with density of states (10 atoms, 147 k-points, 1,176-point k-mesh for the density of states): 33 s on 16 vCPUs (AMD EPYC).", "Together these used 48 vCPU-minutes."]}}